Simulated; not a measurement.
{"series": "Loss of Et from GeEtZ3 as a radical, in the gas", "what_changes": "the ligand Z, which stays", "about": "These values are gathered from the members' own records, and the series may have further members that aren't given here. A pair of members is compared in the methods that have both. The methods disagree on it if two put it in opposite orders, each by more than any stated margin, and it's otherwise too close to tell if one is within that margin. Signs are counted likewise. A percentage is null where the mean size is within the margin. Agreement between methods doesn't show that they're right.", "quantities": [{"quantity": "the reaction's enthalpy at 298 K, in kJ/mol", "methods_and_checks": ["Single points, in Gaussian bases, on PBE0-D3(BJ) structures, with shared vibrational and spin–orbit terms. CCSD(T) is in a triple-zeta basis, with MP2's correction to quadruple zeta. A member may never have been made. The check that follows covers only the members that are marked as within it. On 36 measured main-group bond enthalpies (nearly all to H, halogens or alkyls, and none of them to Ga or In), ωB97M-V is off by a mean of 10 kJ/mol (3.1%), and passes the marks that were set beforehand."], "members": [{"member": "GeH3Et (Z = H)", "note": "It's within the check.", "ωB97M-V": 308.0, "PBE0-D3(BJ)": 300.5, "r²SCAN-D4": 283.3, "ωB97M(2)": 317.4, "CCSD(T)": 313.9}, {"member": "GeMe3Et (Z = Me)", "note": "It's within the check.", "ωB97M-V": 319.6, "PBE0-D3(BJ)": 308.8, "r²SCAN-D4": 291.6, "ωB97M(2)": 328.2, "CCSD(T)": 326.3}, {"member": "GeEt4 (Z = Et)", "note": "It's within the check.", "ωB97M-V": 319.7, "PBE0-D3(BJ)": 307.9, "r²SCAN-D4": 289.8, "ωB97M(2)": 327.3, "CCSD(T)": 325.2}, {"member": "GeEtCl3 (Z = Cl)", "note": "It's within the check.", "ωB97M-V": 316.4, "PBE0-D3(BJ)": 306.0, "r²SCAN-D4": 287.0, "ωB97M(2)": 329.3, "CCSD(T)": 328.8}], "agreement": {"margin": 4.0, "all methods": {"on_each_member's_sign": {"agree": 4, "disagree": 0}, "on_each_pair's_order": {"agree": 2, "disagree": 0, "too_close_to_tell": 4}}, "PBE0-D3(BJ) against ωB97M-V": {"on_each_member's_sign": {"agree": 4, "disagree": 0}, "on_each_pair's_order": {"agree": 3, "disagree": 0, "too_close_to_tell": 3}, "mean_difference": -10.1, "mean_absolute_difference_as_percent_of_the_mean_size": 3.2, "mean_absolute_difference_in_changes_between_members_as_percent_of_their_mean_size": 34.7}, "r²SCAN-D4 against ωB97M-V": {"on_each_member's_sign": {"agree": 4, "disagree": 0}, "on_each_pair's_order": {"agree": 2, "disagree": 0, "too_close_to_tell": 4}, "mean_difference": -28.0, "mean_absolute_difference_as_percent_of_the_mean_size": 8.9, "mean_absolute_difference_in_changes_between_members_as_percent_of_their_mean_size": 44.4}, "ωB97M(2) against ωB97M-V": {"on_each_member's_sign": {"agree": 4, "disagree": 0}, "on_each_pair's_order": {"agree": 3, "disagree": 0, "too_close_to_tell": 3}, "mean_difference": 9.62, "mean_absolute_difference_as_percent_of_the_mean_size": 3.0, "mean_absolute_difference_in_changes_between_members_as_percent_of_their_mean_size": 43.6}, "CCSD(T) against ωB97M-V": {"on_each_member's_sign": {"agree": 4, "disagree": 0}, "on_each_pair's_order": {"agree": 3, "disagree": 0, "too_close_to_tell": 3}, "mean_difference": 7.62, "mean_absolute_difference_as_percent_of_the_mean_size": 2.4, "mean_absolute_difference_in_changes_between_members_as_percent_of_their_mean_size": 56.1}}}, {"quantity": "the length of the bond that breaks, in Å", "methods_and_checks": ["Relaxed in PBE0-D3(BJ), in the DFT code. On 33 measured gas-phase bond lengths, PBE0-D3(BJ) is off by a mean of 0.009 Å (0.5%), and passes the marks that were set beforehand."], "members": [{"member": "GeH3Et (Z = H)", "PBE0-D3(BJ)": 1.953}, {"member": "GeMe3Et (Z = Me)", "PBE0-D3(BJ)": 1.96}, {"member": "GeEt4 (Z = Et)", "PBE0-D3(BJ)": 1.963}, {"member": "GeEtCl3 (Z = Cl)", "PBE0-D3(BJ)": 1.931}]}]}